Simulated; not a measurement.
{"formula": "Ba2CuZnO2Se2", "space_group": "P3m1", "property": "lattice thermal conductivity", "of": {"temperature_K": 600}, "method": {"name": "the phonons' Boltzmann equation with three-phonon, four-phonon and isotope scattering but none by electrons or spins, and wave-like tunnelling between branches, on forces from r²SCAN", "program": "The DFT code, phono3py 4.13 and FourPhonon 1.3, with our own scripts for the force constants", "known_error": "In our tests near 300 K, some in PBEsol, crystals that were too anharmonic for this method or had imaginary modes came out at 0.3 to 4 times the measured value."}, "notes": ["The crystal is taken as perfectly ordered, and any mixing of its elements on one kind of site, as in a solid solution, would usually lower the conductivity, and greatly if their masses differ widely.", "An element's sites are numbered in the order in which the structure lists them.", "The supercells' electrons are smeared by 0.2 eV, which weakens any anomaly that comes from the Fermi surface.", "Wavevectors q are in the reciprocal axes of the conventional cell.", "The remaining notes are on the crystal's structure and ground state.", "r²SCAN binds monovalent Cu in oxides too weakly against divalent Cu and the metal, by about 0.1 eV for each Cu atom in our test against measurement. So it makes Cu₂O unstable against CuO and Cu, though the real one is stable.", "r²SCAN can give a metal moments that are too large, or that the real one lacks, and can choose the wrong order."], "caution": "Some of these results are doubtful; see the notes after them.", "structure": {"cell": {"a": 4.144, "c": 12.149}, "sites": [["Ba", "1a", 0, 0, 0], ["Ba", "1b", "1/3", "2/3", 0.4928], ["Cu", "1c", "2/3", "1/3", 0.2219], ["Zn", "1c", "2/3", "1/3", 0.7163], ["O", "1c", "2/3", "1/3", 0.0667], ["O", "1c", "2/3", "1/3", 0.5608], ["Se", "1a", 0, 0, 0.2803], ["Se", "1b", "1/3", "2/3", 0.788]], "relaxed_in": "r²SCAN", "starting_structure": "a calculated one from the Open Quantum Materials Database"}, "values": {"conductivity_W_per_m_K": null}, "ground_state": {"method": "r²SCAN", "program": "dft", "energy_above_hull_meV_per_atom": 95, "magnetic_order": "ferromagnetic", "kind_of_order_is_decided_in_this_method": false}, "notes_on_the_results": {"notes": ["The conductivity isn't settled, since in displacements as large as thermal motion's at 600 K the cubic forces are 35.7% of the harmonic ones, and we trust force constants of the lattice at rest only up to 30%. The fitted force constants give no imaginary phonon.", "Its phonons' widths are on average 8.3% of their frequencies, where we trust this perturbation theory only up to 8%. Without four-phonon scattering, whose calculated rates are unsure once they are so high, the mean width would be 3.9%. The solution itself came to 1.14 W/(m K), as a mean over directions. That and the figures below may be far off, and count as no values. In our tests, crystals that were too anharmonic mostly came out at 0.4 to 0.9 times their measured conductivities, but CuI at 4 times. The force constants were fitted to the forces in 170 randomly displaced supercells, without the long-range forces of Born charges, which need a gap.", "By direction, the solution came to 1.33 W/(m K) in the plane of a and b, and 0.77 along c.", "The forces are those of the ferromagnetic state that was calculated, at 0 K. Heat that the spins carry is left out, and so is their scattering of phonons. That scattering would lower the lattice's part, above all where the spins are disordered. In r²SCAN the crystal has no gap, or one of under 0.1 eV. Heat that electrons carry, which is most of a good metal's, is left out, and so is their scattering of phonons. In our test, InAs, InSb and black phosphorus, whose calculated gaps are under 0.1 eV, came within 13% of their measured conductivities. Cu, TiC and θ-TaN came within 15% of the lattice's part in published calculations that have that scattering, but W was 4 times as high. Al was about 2 to 3.5 times as high as published even without it. TiN, HfN, TaC and NbC, which were checked for their high values, were 4 to 9 times as high as published lattice parts.", "The heat capacity is 1.79 MJ/(m³ K). In displacements as large as classical thermal motion's, the cubic forces are 36% of the harmonic ones. The strongest bonds set that figure, which says little of a loosely held atom. Over all the modes, most of which carry little heat, the phonons' widths are on average 8.3% of their frequencies, and would be 3.9% without four-phonon scattering. Four-phonon collisions make 17% of the scattering of those that carry the heat.", "Half of the heat is carried by phonons below 45 cm⁻¹, and nine tenths below 112, in a spectrum that reaches 568 and whose widest gap runs from 196 to 275. Half is carried by free paths of over 7.1 nm, in modes that hold 1.9% of the heat capacity. Half is carried by phonons that are faster than 1.8 km/s, and half by those that live longer than 3.9 ps. These medians follow whichever modes still carry the heat, so more scattering can raise them.", "By frequency, in steps of 50 cm⁻¹ from zero, the shares of the heat are 57, 29, 6, 1, 0, 0 and 4%, with 2% above 350. By branch, counted from the lowest at each wavevector, the first 6 carry 21, 20, 18, 6, 8 and 3%, and the other 18 together 23%.", "These are the 8 modes with the largest shares of the heat on this mesh of 1,445 wavevectors, each with its number of equivalent wavevectors, its frequency, speed and lifetime, and their joint share: branch 3 at q = (1/17, 0, 0), ×6, 22 cm⁻¹, 3.9 km/s, 18 ps, 4.8%; branch 1 at q = (1/17, 0, 0), ×6, 10 cm⁻¹, 1.9 km/s, 58 ps, 3.3%; branch 3 at q = (0, 0, 1/5), ×2, 21 cm⁻¹, 3.8 km/s, 26 ps, 2.3%; branch 2 at q = (0, 1/17, 1/5), ×6, 17 cm⁻¹, 2.1 km/s, 30 ps, 2.1%; branch 2 at q = (1/17, 0, 1/5), ×6, 17 cm⁻¹, 2.1 km/s, 31 ps, 2.0%; branch 2 at q = (1/17, 0, 0), ×6, 11 cm⁻¹, 2.1 km/s, 23 ps, 1.6%; branch 3 at q = (1/17, 0, 1/5), ×6, 30 cm⁻¹, 3.7 km/s, 7.7 ps, 1.6%; branch 3 at q = (0, 1/17, 1/5), ×6, 30 cm⁻¹, 3.7 km/s, 6.5 ps, 1.4%. The modes nearest Γ also stand for the longer waves that the mesh misses, so their shares, and those of the lowest frequencies, depend on the mesh. The four-phonon rates are sampled at random, so the lifetime and share of a mode that is scattered mostly that way can be far off.", "It would be 27% higher without four-phonon scattering, the same with one isotope of each element, and 3% lower by relaxation times, which treat every collision as resisting the flow. Tunnelling between modes gives 12% of it, or 0.14 W/(m K), which is left out of the shares of the heat above. Our own correction for the longest sound waves, which phono3py's mesh samples poorly, gives 9% of the conductivity. In grains of 100 nm, whose walls scatter every phonon, it is 0.99 W/(m K), or 87% as much. That includes 0.14 W/(m K) of tunnelling, which was calculated again with the walls' scattering added to the modes' widths. Of the heat in those grains, tunnelling aside, half is carried below 49 cm⁻¹ and nine tenths below 120, and the lowest three branches carry 54%. With tunnelling, the conductivity within such a grain is 1.17 W/(m K) along a, 1.17 along b and 0.62 along c. Tunnelling isn't calculated again for the mean values without four-phonon scattering and with one isotope of each element, but is held at 0.14 W/(m K).", "By the fitted force constants, the lowest optical mode at Γ is 46 cm⁻¹, moving the atoms mostly perpendicular to c, with 54% of its kinetic energy on Ba (29% on Ba1 and 26% on Ba2), 17% on Se, 12% on Zn and 11% on Cu; and the lowest mode of the waves that double the cell, at A, is 27 cm⁻¹, moving the atoms mostly perpendicular to c, with 48% of its kinetic energy on Ba (41% on Ba2), 25% on Se (23% on Se2) and 21% on Zn. Under 40 cm⁻¹ the fit can be off by tens of cm⁻¹, and can hide a weak instability. A mode can be low because its atoms are heavy, so these shares needn't show which atom is held most loosely.", "At 600 K its phonons are strongly damped. Heat then also shifts their frequencies, which is left out, and can change the value by a third or more.", "A separate calculation of its harmonic spectrum, by frozen waves, found no imaginary mode at its own wavevectors.", "The remaining notes are on the crystal's structure and ground state.", "The magnetic order is undecided, since the lowest states are too close to rank with confidence."]}, "run_times": {"this_property": ["Drawing of randomly displaced supercells: 2 s on 4 vCPUs (AMD EPYC).", "r²SCAN single point, 174 runs (spin-polarised): from 20 s (24 atoms, 32 k-points) to 2.4 min (40 atoms, 54 k-points) on 16 vCPUs, summing to 1.9 h.", "phono3py and FourPhonon, phonon Boltzmann transport with three-phonon scattering and randomly sampled four-phonon processes, after a fit of force constants to given forces (8 atoms, 1,445 three-phonon q-points): 4.7 min on 16 vCPUs (Intel Xeon).", "Together these used 31 vCPU-hours."]}}